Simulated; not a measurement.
{"formula": "K2NiMo2O8", "space_group": "Cmce", "property": "a calculation that gave no result", "of": {"calculation": "magnetocrystalline anisotropy", "settings": {"functional": "r2SCAN", "self-consistent": false}}, "method": {"name": "magnetocrystalline anisotropy, for the crystal as relaxed in r²SCAN+U (U = 2.4 eV on Ni and 2.7 eV on Mo)", "program": "dft"}, "notes": ["The remaining notes are on the crystal's structure and ground state.", "In our tests on oxides of divalent Mn or Ni, the gap in r²SCAN with a U was mostly too narrow, by up to 1.8 eV.", "r²SCAN+U can choose the wrong magnetic order, or give one to a crystal that really has none."], "structure": {"cell": {"a": 8.467, "b": 19.031, "c": 10.88}, "sites": [["K", "8e", 0.25, 0.2135, 0.25], ["K", "8f", 0, 0.1306, 0.5688], ["Ni", "8d", 0.1789, 0, 0], ["Mo", "8f", 0, 0.0304, 0.2831], ["Mo", "8f", 0, 0.1571, 0.9686], ["O", "8f", 0, 0.0029, 0.8731], ["O", "8f", 0, 0.1221, 0.2923], ["O", "8f", 0, 0.1843, 0.8137], ["O", "8f", 0, 0.233, 0.0604], ["O", "16g", 0.1627, 0.0028, 0.6358], ["O", "16g", 0.1759, 0.1091, 0.004]], "relaxed_in": "r²SCAN+U (U = 2.4 eV on Ni and 2.7 eV on Mo)", "starting_structure": "a measured one from the Crystallography Open Database"}, "ground_state": {"method": "r²SCAN+U", "program": "dft", "energy_above_hull_meV_per_atom": 4, "magnetic_order": "antiferromagnetic"}, "notes_on_the_results": {"notes": ["The anisotropy is not settled, since the spins' response to spin–orbit coupling comes out unstable. An unstable response may be the method's fault, or the calculated collinear order may be no minimum."]}, "run_times": {"this_calculation": ["r²SCAN single point with force-theorem magnetic anisotropy, stopped by an error, 3 runs (52 atoms, 3×3×3 k-mesh, spin-polarised): 9.3 to 12 min each on 16 vCPUs (AMD EPYC), summing to 31 min."]}}